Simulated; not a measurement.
{"formula": "RbNp2Br7", "space_group": "Cmmm", "property": "band gap", "method": {"name": "HSE06, without phonons or spin–orbit coupling", "program": "dft", "known_error": "We have no test on such magnets, and in our tests on four magnetic dioxides of actinides HSE06 missed the measured gap by 0.3 eV on average."}, "notes": ["The least direct gap is taken within one spin.", "HSE06's band edges were sought on its k-mesh, at points where the ground state's bands lie at or near their edges, and where its own levels pointed to a narrower gap. So a place that symmetry doesn't fix is usually taken from those bands, and is only rough.", "Spin–orbit coupling, which is left out, splits a partly filled f shell, and may change this gap markedly.", "Coordinates of k are in the reciprocal axes of the conventional cell.", "The remaining notes are on the crystal's structure and ground state.", "A partly filled 5f shell has several states in r²SCAN, and a calculation can end in one that is up to 0.1 eV per atom above the lowest, with another gap and another ranking of the magnetic orders. An order of the 5f electrons can distort a crystal far more here than it really does: in our tests it strained a cubic one by 3.5%.", "The ground state's moments on neptunium are the spins alone, without the orbital moments that spin–orbit coupling brings. The real moments on neptunium, and their order, may be quite different, or they may vanish.", "r²SCAN puts the filled 5f levels of neptunium too high and the empty ones too low, so the real gap may be much wider than r²SCAN's, as it was by 1.5 to 2 eV in our tests of three dioxides.", "r²SCAN+rVV10 can choose the wrong magnetic order, or give one to a crystal that really has none."], "caution": "The crystal's structure or ground state is in some doubt; see the notes after the results.", "values": {"band_gap_eV": 3.41, "gap_type": "indirect, but nearly direct", "valence_top_at": "Γ", "conduction_bottom_at": "near k = (0, 0.5, 0)", "least_direct_gap_eV": 3.42, "least_direct_gap_at": "Γ", "band_gap_with_spin_orbit_eV": null}, "structure": {"cell": {"a": 9.101, "b": 14.059, "c": 11.306}, "sites": [["Rb", "2a", 0, 0, 0], ["Rb", "2d", 0, 0, 0.5], ["Np", "8n", 0, 0.3042, 0.2503], ["Br", "4i", 0, 0.3417, 0], ["Br", "4j", 0, 0.252, 0.5], ["Br", "4l", 0, 0.5, 0.3416], ["Br", "16r", 0.1892, 0.1318, 0.2268]], "relaxed_in": "r²SCAN+rVV10", "starting_structure": "a calculated one from the Alexandria database"}, "ground_state": {"method": "r²SCAN+rVV10", "program": "dft", "energy_above_hull_meV_per_atom": 70, "band_gap_eV": 1.68, "band_gap_with_spin_orbit_eV": 1.59, "magnetic_order": "ferromagnetic", "kind_of_order_is_decided_in_this_method": false}, "notes_on_the_results": {"notes": ["At their nearest, the two edges' k-points lie 0.22 Å⁻¹ apart.", "Both edges belong to the majority spin.", "HSE06 with spin–orbit coupling isn't set up here for magnets. The change that the coupling makes in r²SCAN+rVV10 would leave a gap of 3.32 eV, but what it does to this partly filled shell there needn't hold in HSE06.", "The remaining notes are on the crystal's structure and ground state.", "The crystal's relaxation began in space group Cmmm with 10 atoms in the primitive cell, and didn't keep that symmetry.", "The magnetic order is undecided, since the lowest states are too close to rank with confidence.", "The gap depends on the order: in r²SCAN+rVV10 and on the same k-points, another state, with opposed spins and no net moment, has a gap that is 0.08 eV wider."]}, "run_times": {"this_property": ["HSE06 single point with band energies, 2 runs (20 atoms, 16 k-points, bands at 3 k-points, spin-polarised): 11 to 22 min each on 32 vCPUs (Intel Xeon).", "PBEsol+U single point, 2 runs (20 atoms, 4 k-points, spin-polarised): 47 s to 2.8 min each on 4 vCPUs (Intel Xeon).", "PBEsol+U search for the lowest filling of the orbitals (20 atoms, 4 k-points, spin-polarised, light settings): 1.9 min on 4 vCPUs (Intel Xeon).", "Together these used 18 vCPU-hours."]}}